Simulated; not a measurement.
{"formula": "Rb2(N3)I", "space_group": "P4/mbm", "property": "relaxed structure and formation energy", "method": {"name": "r²SCAN+rVV10", "program": "dft", "known_error": "On compounds with a large volume per atom in our tests, it missed measured formation enthalpies by 0.06 eV per atom and volumes by 1.7% on average. Its competing phases and elements may have used one too. Put on one zero, their energies agreed within 0.13 meV per atom in nine of ten, but about one magnetic run in fifty ended in another state."}, "notes": ["A learned potential took the relaxation's first steps, and DFT finished it. No distortion of lower symmetry was looked for, except any that an order of spins or orbitals brings, so the crystal may be unstable against one.", "The values with spin–orbit coupling rest on a further run, with no atom moved. All the others leave it out.", "The hull is built from a list of measured and predicted phases of these elements, in the same method. Most of those were relaxed by a learned potential and then loosely by DFT, which in a few left the potential's cell as it was.", "A label such as N1 counts that element's sites, in the structure's order.", "The formation energy is relative to bcc Rb, N₂ molecules and solid I₂.", "Our list of phases has no other structure of this formula, so none was compared.", "r²SCAN makes azides too stable beside N₂. In our tests without dispersion, 11 metal azides all came out below their measured formation enthalpies (Gray and Waddington, 1956, Proc. R. Soc. Lond. A 235, 106), by 0.5 to 1.1 eV for each N₃ group. So an azide can seem stable though the real one would release energy by giving off N₂.", "The gap in r²SCAN+rVV10 is typically 20 to 30% too narrow, by our tests.", "With spin–orbit coupling a gap in r²SCAN+rVV10 is usually too narrow, so it needn't be nearer the real one than the gap without."], "values": {"formation_energy_eV_per_atom": -0.741, "energy_above_hull_meV_per_atom": 0, "cohesive_energy_eV_per_atom": 3.66, "band_gap_eV": 4.72, "gap_is_direct": true, "least_direct_gap_eV": 4.72, "density_g_per_cm3": 3.68, "volume_Å3_per_atom": 25.53, "magnetic_order": "none", "formation_energy_with_spin_orbit_eV_per_atom": -0.737, "band_gap_with_spin_orbit_eV": 4.57, "least_direct_gap_with_spin_orbit_eV": 4.57, "dimensions_of_bonding": 3, "is_polar": false, "nearest_neighbours_Å": {"N–N": 1.18, "Rb–N": 3.07, "Rb–I": 3.74}, "neighbours": {"Rb": "4 N at 3.07 Å, 4 I at 3.74 Å and 1 Rb at 3.76 Å [4 more N at 3.63 Å]", "N1": "2 N at 1.18 Å (180° apart)", "N2": "1 N at 1.18 Å and 4 Rb at 3.07 Å", "I": "8 Rb at 3.74 Å"}, "lowest_mixture_of_other_formulas": [{"formula": "RbN3", "space_group": "I4/mcm", "share_of_atoms": 0.667, "formation_energy_eV_per_atom": -0.238, "structure_is_from": "the Materials Project"}, {"formula": "RbI", "space_group": "Fm-3m", "share_of_atoms": 0.333, "formation_energy_eV_per_atom": -1.71, "structure_is_from": "the Materials Project"}], "energy_above_that_mixture_meV_per_atom": -12}, "structure": {"cell": {"a": 6.218, "c": 7.924}, "sites": [["Rb", "4e", 0, 0, 0.2631], ["N", "2c", 0, 0.5, 0.5], ["N", "4h", 0.1339, 0.6339, 0.5], ["I", "2d", 0, 0.5, 0]], "relaxed_in": "r²SCAN+rVV10", "before_relaxation": {"source": "a calculated one from the Materials Project", "space_group": "P4/mbm", "cell": {"a": 6.288, "c": 8.068}, "sites": [["Rb", "4e", 0, 0, 0.2635], ["N", "2c", 0, 0.5, 0.5], ["N", "4h", 0.133, 0.633, 0.5], ["I", "2d", 0, 0.5, 0]]}}, "notes_on_the_results": {"notes": ["The relaxed crystal is itself among the listed phases, one from the Materials Project, and the Materials Project or the COD lists a sample in its space group.", "No moments survive from a start with parallel spins.", "The band gap is direct, at Z."]}, "run_times": {"relaxation_and_ground_state": ["r²SCAN+rVV10 single point, 3 runs (12 atoms): from 9 s (36 k-points) to 12 s (150 k-points) on 4 vCPUs (AMD EPYC), summing to 33 s.", "r²SCAN+rVV10 relaxation (12 atoms, 36 k-points, 5 steps): 15 s on 4 vCPUs (AMD EPYC).", "r²SCAN+rVV10 single point with band energies (12 atoms, 36 k-points, bands at 43 k-points): 6 s on 16 vCPUs (AMD EPYC).", "r²SCAN+rVV10 single point with band energies (12 atoms, 36 k-points, bands at 21 k-points): 11 s on 4 vCPUs (AMD EPYC).", "r²SCAN+rVV10+SOC single point with band energies, 2 runs (12 atoms, 36 k-points): 8 s (bands at 11 k-points) and 10 s (with a search for the band edges over many further k-points) on 16 vCPUs (AMD EPYC).", "Together these used 10 vCPU-minutes."]}}